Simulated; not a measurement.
{"formula": "SrLaMnFeO6", "space_group": "Cm", "property": "refractive index and optical absorption", "method": {"name": "r²SCAN+U by independent particles, moved to HSE06's gap, without excitons, local fields, phonons or spin–orbit coupling", "program": "dft", "known_error": "We have no test on magnets, and in our tests on 54 other crystals with direct gaps over 1.2 eV, it missed the refractive index measured below the gap by 3% on average."}, "notes": ["In a magnet one shift for all transitions is crude, and those within an ion's own shell, which colour many such crystals, are missing. r²SCAN+U misplaces the f levels of La, so the transitions from or to them are unreliable.", "The onsets share the error of HSE06's gap. In our tests on 44 magnetic insulators of 3d metals, HSE06 missed the measured gap, mostly an edge of absorption, by 0.7 eV on average, and was usually too wide.", "Coordinates of k are in the reciprocal axes of the conventional cell.", "The remaining notes are on the crystal's structure and ground state.", "In our tests on oxides, the gap in r²SCAN with a U missed measured ones by 0.5 eV on average, and was about as often too wide as too narrow.", "r²SCAN+U can choose the wrong magnetic order, or give one to a crystal that really has none."], "caution": "Some of these results are doubtful; see the notes after them.", "values": {"refractive_index_at_long_wavelengths": 2.44, "electronic_permittivity": 5.95, "refractive_index_at_589_nm": 2.64, "refractive_index_at_589_nm_by_polarisation": {"nearly perpendicular to the bc plane": 2.63, "along b": 2.64, "at 6° from c": 2.66}, "birefringence_at_long_wavelengths": 0.023, "birefringence_at_589_nm": 0.029, "abbe_number": null, "onset_of_direct_absorption_at_1_per_μm_eV": 3.19, "onset_above_band_gap_eV": 0.67, "onset_of_direct_absorption_at_10_per_μm_eV": 3.22, "direct_absorption_at_589_nm_per_μm": 0, "efficiency_of_an_ideal_solar_cell_0.5_μm_thick_by_direct_absorption_percent": 2.2}, "structure": {"cell": {"a": 9.467, "b": 5.462, "c": 5.504, "beta": 125.46}, "sites": [["Sr", "2a", 0, 0, 0], ["La", "2a", 0.4995, 0, 0.4949], ["Mn", "2a", 0.75, 0, 0.2492], ["Fe", "2a", 0.2496, 0, 0.7485], ["O", "2a", 0.5048, 0, 0.9472], ["O", "2a", 0.9948, 0, 0.5382], ["O", "4b", 0.2233, 0.2583, 0.4708], ["O", "4b", 0.2763, 0.2508, 0.0348]], "relaxed_in": "r²SCAN+U (U = 1.7 eV on Mn and 2.5 eV on Fe)", "starting_structure": "a calculated one from the Materials Project"}, "ground_state": {"method": "r²SCAN+U", "program": "dft", "energy_above_hull_meV_per_atom": 0, "magnetic_order": "ferromagnetic"}, "notes_on_the_results": {"notes": ["Every transition is moved up by 0.88 eV, which makes the least direct gap 3.15 eV, as in HSE06. The band gap in HSE06 is 2.52 eV, and without phonons nothing is absorbed between the two.", "The transition across r²SCAN+U's least direct gap, at a point near k = (0.33, 0, 0), is forbidden or nearly so: its Kane energy 2|p|²/m is under 0.01 eV. The first transition at that point whose mean Kane energy is 1 eV or more lies 1.11 eV higher. But absorption is strong just above that gap, so the transition across the least direct gap doesn't describe the edge.", "Up to 10 eV, the mean ε₂, smoothed, has peaks of 9.0 at 3.4 eV, 6.3 at 4.6 eV and 4.5 at 9.3 eV.", "The mean index rises by 0.2123 from 656 to 486 nm, for an Abbe number of 7.7, which doesn't count, since with phonons the crystal would absorb some of that light across its indirect gap.", "Sunlight (AM1.5G) offers 5.9 mA/cm² above the band gap of 2.52 eV, of which a film 500 nm thick on a mirror, with no reflection at its front, absorbs 1.1 by direct transitions. With only the radiative loss of a perfect absorber with that gap, a film's efficiency would be 2.2%. With so indirect a gap a real film also absorbs with a phonon's help, as silicon does, and could be far more efficient.", "The remaining notes are on the crystal's structure and ground state.", "The crystal's relaxation began in space group Pc with 20 atoms in the primitive cell, and ended within 0.03 Å of the higher symmetry of space group Cm."]}, "run_times": {"this_property": ["HSE06 single point with band energies (10 atoms, 4×4×4 k-mesh, bands at 5 k-points, spin-polarised): 73 s on 16 vCPUs (AMD EPYC).", "r²SCAN+U single point with independent-particle optics, 2 runs (10 atoms, 7×7×7 k-mesh, spin-polarised): 51 s (1 k-point for the optics, 42 empty bands) and 7.3 min (55 empty bands) on 16 vCPUs (AMD EPYC).", "Together these used 2.5 vCPU-hours."]}}